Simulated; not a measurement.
{"formula": "BaAuZnSn2", "space_group": "I-4m2", "property": "optical response and colour of a metal", "method": {"name": "r²SCAN", "program": "dft", "known_error": "In our tests on 21 metals, its reflectance near 633 nm missed the measured one by 4 percentage points in the median, but by 19 to 28 in copper, TiN and AuAl₂, and in an earlier test by 38 in VN."}, "notes": ["The spectrum is that of independent particles, without local fields or spin–orbit coupling. The free electrons' damping isn't calculated, but taken as 0.1 eV. The transitions between bands are smeared by 0.1 eV, and their lifetimes, which would smooth peaks and dips, are left out.", "A reflectance is a flat surface's at normal incidence, and the colour is that of its mirror reflection in daylight. They and ε are means over polarisations. The film is free-standing and has that mean ε, and the sunlight is AM1.5G. The sphere is far smaller than the wavelength, and a value for a range is a mean over photon energy.", "r²SCAN puts the filled d bands of Au too high, so any transitions from them begin too low, in a true metal by some tenths of an eV.", "The lowest plasmon is taken as the first energy at which ε₁ rises through zero with an ε₂ under 2, or under 5 if that zero is sharp. The strongest peak of energy loss can lie far higher. Over 8 eV ε₁ often grazes zero, so the plasmon can be many eV wide, and another zero could have counted. Its energy hasn't been tested against measurement."], "values": {"unscreened_plasma_energy_of_free_electrons_eV": 4.77, "least_unscreened_plasma_energy_over_polarisations_eV": 4.44, "polarisation_of_plasmon_and_onset": "none, as they are those of the mean ε", "lowest_plasmon_eV": 11.27, "interband_onset_eV": null, "reflectance_percent": {"450 nm": 57, "550 nm": 58, "633 nm": 52, "650 nm": 51}, "permittivity_at_633_nm": {"ε1": 6.8, "ε2": 21}, "interband_ε2": {"0.5 eV": 33, "0.75 eV": 12, "1 eV": 8.0, "1.25 eV": 14, "1.5 eV": 17, "2 eV": 22, "3 eV": 15, "5 eV": 5.6}, "colour_CIELAB": {"L*": 80, "a*": -4, "b*": 0, "C*": 4}, "sunlight_absorbed_by_an_opaque_piece_percent": 43, "daylight_through_a_10_nm_film_percent": 18, "width_of_hyperbolic_range_eV": 0.0, "absorption_of_a_small_sphere_in_water_um2_per_um3": {"400 to 700 nm": 14, "700 to 1350 nm": 7.5}, "mean_interband_ε2_from_800_to_2500_nm": 14}, "structure": {"cell": {"a": 4.813, "c": 11.347}, "sites": [["Ba", "2a", 0, 0, 0], ["Au", "2c", 0, 0.5, 0.25], ["Zn", "2d", 0, 0.5, 0.75], ["Sn", "4e", 0, 0, 0.3713]], "relaxed_in": "r²SCAN", "starting_structure": "a calculated one from the Alexandria database"}, "ground_state": {"method": "r²SCAN", "program": "dft", "energy_above_hull_meV_per_atom": 28, "magnetic_order": "none"}, "notes_on_the_results": {"notes": ["The free electrons' plasma energy is 4.77 eV (4.9 across c and 4.4 along c). The mean ε₁ first rises through zero at 1.12 eV, but with an ε₂ of 12 that is too damped to count as a plasmon. The lowest zero that is sharp, or has little loss, is the plasmon at 11.27 eV.", "Up to 8 eV, the mean ε₂ of the transitions between bands has a local peak of 26 at 2.2 eV. It is already over 1 at 0.3 eV, the lowest energy that is looked at, so no onset is given. A clear window, in which it stays under 1 just above the plasmon, is looked for only where the plasmon lies under 5 eV.", "At 633 nm, by axis, ε is 11 + 21i across c and −1.8 + 22i along c. Depending on the polarisation, it reflects 49% across c and 57% along c, a contrast of 8 points.", "Between 0.5 and 5 eV, a small sphere of it in water absorbs with its most prominent peak at 1.16 eV, where its cross-section for each volume is 9.8 μm² per μm³ and ε is −3.5 + 9.8i for the polarisation that absorbs most. By 5 eV that cross-section has risen further, to 90. The sphere's plasmon needs ε₁ near −3.5 and a small ε₂.", "From 1.76 eV to 2.25 eV, ε₁ is negative for one polarisation and positive for another, and that is the widest of several such stretches. But to count as hyperbolic it has to be larger in size than ε₂ in both, and no such range is 0.05 eV wide. Within that stretch it comes nearest at 2.18 eV, where ε is 4.2 + 29i across c and −2.6 + 20i along c."]}, "run_times": {"this_property": ["r²SCAN single point with independent-particle optics (5 atoms, 512 k-points, 77 bands, k·p interpolation between the k-points): 70 s on 4 vCPUs (AMD EPYC)."]}}